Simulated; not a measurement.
{"formula": "BaSi2O5", "space_group": "Pnma", "property": "Raman spectrum", "method": {"name": "harmonic modes at Γ, from force constants, Born charges and Raman tensors by perturbation theory in r²SCAN, with Placzek's formula for a powder's areas at 532 nm and 300 K, off resonance", "program": "The DFT code, with our own scripts for the modes, their symmetries and their areas", "known_error": "In our tests on 40 insulators, half of 110 measured Raman lines were met within 1.4%, and nine in ten within 7%; the line of largest area was the one that is measured strongest in 8 of 10 crystals (whose spectra we took from memory), and no efficiency was set against a measured one."}, "notes": ["Strongest means of largest area. Widths aren't calculated, and a narrow line may stand taller.", "The remaining notes are on the crystal's structure and ground state.", "The gap in r²SCAN is typically 20 to 30% too narrow, by our tests."], "caution": "Some of these results are doubtful; see the notes after them.", "values": {"lines_allowed_by_symmetry": 48, "strongest_line_cm-1": 532, "strongest_line_percent_of_area": 21, "strongest_line_efficiency_1e-9_per_cm_per_sr": 29, "total_efficiency_1e-9_per_cm_per_sr": 130, "lines": [{"frequency_cm-1": 56, "symmetry": "Ag", "area_percent_of_strongest": 5, "kinetic_energy_and_motion": "Ba 64%, O 20%, Si 16%"}, {"frequency_cm-1": 70, "symmetry": "B3g", "area_percent_of_strongest": "<1", "kinetic_energy_and_motion": "O 45%, Si 33%, Ba 22%"}, {"frequency_cm-1": 70, "symmetry": "B1g", "area_percent_of_strongest": 5, "kinetic_energy_and_motion": "O 71%, Si 27%"}, {"frequency_cm-1": 70, "symmetry": "B2g", "area_percent_of_strongest": 33, "kinetic_energy_and_motion": "Ba 99%"}, {"frequency_cm-1": 90, "symmetry": "Ag", "area_percent_of_strongest": 9, "kinetic_energy_and_motion": "Ba 56%, O 27%, Si 18%"}, {"frequency_cm-1": 97, "symmetry": "B2g", "area_percent_of_strongest": "<1", "kinetic_energy_and_motion": "Ba 96%"}, {"frequency_cm-1": 101, "symmetry": "Ag", "area_percent_of_strongest": 9, "kinetic_energy_and_motion": "Ba 76%"}, {"frequency_cm-1": 111, "symmetry": "B3g", "area_percent_of_strongest": "<1", "kinetic_energy_and_motion": "Ba 59%, O 24%, Si 17%"}, {"frequency_cm-1": 119, "symmetry": "B1g", "area_percent_of_strongest": 10, "kinetic_energy_and_motion": "Ba 91%"}, {"frequency_cm-1": 121, "symmetry": "B2g", "area_percent_of_strongest": "<1", "kinetic_energy_and_motion": "O 67%, Si 32%"}, {"frequency_cm-1": 129, "symmetry": "Ag", "area_percent_of_strongest": 11, "kinetic_energy_and_motion": "O 92%"}, {"frequency_cm-1": 148, "symmetry": "B3g", "area_percent_of_strongest": 8, "kinetic_energy_and_motion": "O 61%, Si 23%, Ba 16%"}, {"frequency_cm-1": 171, "symmetry": "B2g", "area_percent_of_strongest": 7, "kinetic_energy_and_motion": "O 82%"}, {"frequency_cm-1": 188, "symmetry": "B1g", "area_percent_of_strongest": 19, "kinetic_energy_and_motion": "O 83%"}, {"frequency_cm-1": 196, "symmetry": "Ag", "area_percent_of_strongest": 2, "kinetic_energy_and_motion": "O 90%"}, {"frequency_cm-1": 222, "symmetry": "B1g", "area_percent_of_strongest": 36, "kinetic_energy_and_motion": "O 83%, Si 15%"}, {"frequency_cm-1": 243, "symmetry": "B2g", "area_percent_of_strongest": 8, "kinetic_energy_and_motion": "O 90%"}, {"frequency_cm-1": 264, "symmetry": "B3g", "area_percent_of_strongest": 12, "kinetic_energy_and_motion": "O 96%"}, {"frequency_cm-1": 288, "symmetry": "Ag", "area_percent_of_strongest": 26, "kinetic_energy_and_motion": "O 97%"}, {"frequency_cm-1": 314, "symmetry": "B2g", "area_percent_of_strongest": 14, "kinetic_energy_and_motion": "O 84%, Si 16%"}, {"frequency_cm-1": 330, "symmetry": "B3g", "area_percent_of_strongest": 20, "kinetic_energy_and_motion": "O 84%"}, {"frequency_cm-1": 332, "symmetry": "B1g", "area_percent_of_strongest": "<1", "kinetic_energy_and_motion": "O 64%, Si 36%"}, {"frequency_cm-1": 338, "symmetry": "Ag", "area_percent_of_strongest": 11, "kinetic_energy_and_motion": "O 87%"}, {"frequency_cm-1": 374, "symmetry": "B2g", "area_percent_of_strongest": "<1", "kinetic_energy_and_motion": "O 94%"}, {"frequency_cm-1": 384, "symmetry": "B1g", "area_percent_of_strongest": 2, "kinetic_energy_and_motion": "O 56%, Si 44%"}, {"frequency_cm-1": 429, "symmetry": "B2g", "area_percent_of_strongest": "<1", "kinetic_energy_and_motion": "O 97%"}, {"frequency_cm-1": 450, "symmetry": "B3g", "area_percent_of_strongest": 1, "kinetic_energy_and_motion": "O 64%, Si 36%"}, {"frequency_cm-1": 457, "symmetry": "Ag", "area_percent_of_strongest": 4, "kinetic_energy_and_motion": "O 89%"}, {"frequency_cm-1": 462, "symmetry": "B1g", "area_percent_of_strongest": "<1", "kinetic_energy_and_motion": "O 71%, Si 29%"}, {"frequency_cm-1": 473, "symmetry": "Ag", "area_percent_of_strongest": 7, "kinetic_energy_and_motion": "O 51%, Si 49%"}, {"frequency_cm-1": 488, "symmetry": "B3g", "area_percent_of_strongest": 1, "kinetic_energy_and_motion": "O 65%, Si 35%"}, {"frequency_cm-1": 528, "symmetry": "B2g", "area_percent_of_strongest": "<1", "kinetic_energy_and_motion": "O 71%, Si 29%"}, {"frequency_cm-1": 532, "symmetry": "Ag", "area_percent_of_strongest": 100, "kinetic_energy_and_motion": "O 77%, Si 23%"}, {"frequency_cm-1": 596, "symmetry": "B1g", "area_percent_of_strongest": 7, "kinetic_energy_and_motion": "O 53%, Si 47%"}, {"frequency_cm-1": 691, "symmetry": "B2g", "area_percent_of_strongest": "<1", "kinetic_energy_and_motion": "Si 58%, O 42%"}, {"frequency_cm-1": 755, "symmetry": "Ag", "area_percent_of_strongest": 1, "kinetic_energy_and_motion": "Si 81%, O 19%; stretches Si–O"}, {"frequency_cm-1": 759, "symmetry": "B3g", "area_percent_of_strongest": 1, "kinetic_energy_and_motion": "Si 73%, O 27%; stretches Si–O"}, {"frequency_cm-1": 802, "symmetry": "B2g", "area_percent_of_strongest": "<1", "kinetic_energy_and_motion": "Si 66%, O 34%; stretches Si–O"}, {"frequency_cm-1": 978, "symmetry": "B3g", "area_percent_of_strongest": "<1", "kinetic_energy_and_motion": "O 84%, Si 16%; stretches Si–O"}, {"frequency_cm-1": 985, "symmetry": "B1g", "area_percent_of_strongest": "<1", "kinetic_energy_and_motion": "O 77%, Si 23%; stretches Si–O"}, {"frequency_cm-1": 991, "symmetry": "Ag", "area_percent_of_strongest": 2, "kinetic_energy_and_motion": "O 78%, Si 22%; stretches Si–O"}, {"frequency_cm-1": 1002, "symmetry": "B3g", "area_percent_of_strongest": 3, "kinetic_energy_and_motion": "O 80%, Si 20%; stretches Si–O"}, {"frequency_cm-1": 1038, "symmetry": "B2g", "area_percent_of_strongest": "<1", "kinetic_energy_and_motion": "O 75%, Si 25%; stretches Si–O"}, {"frequency_cm-1": 1042, "symmetry": "B1g", "area_percent_of_strongest": "<1", "kinetic_energy_and_motion": "O 58%, Si 42%; stretches Si–O"}, {"frequency_cm-1": 1079, "symmetry": "B1g", "area_percent_of_strongest": "<1", "kinetic_energy_and_motion": "O 80%, Si 20%; stretches Si–O"}, {"frequency_cm-1": 1080, "symmetry": "Ag", "area_percent_of_strongest": 81, "kinetic_energy_and_motion": "O 58%, Si 42%; stretches Si–O"}, {"frequency_cm-1": 1102, "symmetry": "B3g", "area_percent_of_strongest": 2, "kinetic_energy_and_motion": "O 70%, Si 29%; stretches Si–O"}, {"frequency_cm-1": 1175, "symmetry": "B2g", "area_percent_of_strongest": 4, "kinetic_energy_and_motion": "O 61%, Si 39%; stretches Si–O"}], "optical_modes_by_where_symmetry_allows_them": {"Raman": "13Ag + 11B1g + 13B2g + 11B3g", "infrared": "12B1u + 10B2u + 12B3u", "neither Raman nor infrared": "11Au"}, "mean_electronic_permittivity": 2.63}, "structure": {"cell": {"a": 13.56, "b": 7.699, "c": 4.632}, "sites": [["Ba", "4c", 0.0437, 0.25, 0.2155], ["Si", "8d", 0.1834, 0.5481, 0.6378], ["O", "4c", 0.3383, 0.25, 0.0446], ["O", "8d", 0.0865, 0.0374, 0.7618], ["O", "8d", 0.219, 0.0541, 0.3458]], "relaxed_in": "r²SCAN", "starting_structure": "a measured one from the Crystallography Open Database"}, "ground_state": {"method": "r²SCAN", "program": "dft", "energy_above_hull_meV_per_atom": 0, "magnetic_order": "none"}, "notes_on_the_results": {"notes": ["The line at 1080 cm⁻¹ is 81% as strong as the strongest, so a small error could make them change places.", "A separate calculation of its harmonic spectrum, by frozen waves, found no imaginary mode at its own wavevectors."]}, "run_times": {"this_property": ["r²SCAN DFPT Γ-point phonons, permittivity and Born charges with their ground state (32 atoms, 24 k-points, further k-points of its own for the field's response): 73 s on 16 vCPUs (AMD EPYC).", "r²SCAN DFPT Raman tensors and χ⁽²⁾ with their ground state (32 atoms, 6 k-points, 48-point k-mesh for the density and further k-points of its own for the field's response): 68 s on 16 vCPUs (AMD EPYC).", "Together these used 38 vCPU-minutes."]}}